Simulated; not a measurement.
{"formula": "Li2C2N8·2H2O", "space_group": "P-1", "property": "band gap under pressure", "method": {"name": "r²SCAN+rVV10, from cells of slightly less and more volume with the shape and atoms relaxed, at 0 K", "program": "dft", "known_error": "In our tests of r²SCAN on nine mostly stiff crystals without moments, the gap's dE/d ln V was on average 1.0 eV from the measured one and its dE/dP 7 meV per GPa, though a soft crystal's error per GPa can be many times that."}, "notes": ["Its molecules, chains or layers are only weakly bound to one another, so the modulus, and any slope per GPa, is rough.", "The remaining notes are on the crystal's structure and ground state.", "The gap in r²SCAN+rVV10 is typically 20 to 30% too narrow, by our tests."], "caution": "Some of these results are doubtful; see the notes after them.", "structure": {"cell": {"a": 3.322, "b": 7.319, "c": 7.391, "alpha": 83.17, "beta": 87.87, "gamma": 80.76}, "sites": [["Li", "2i", 0.0634, 0.133, 0.2806], ["C", "2i", 0.0447, 0.5784, 0.4377], ["O", "2i", 0.4629, 0.7709, 0.8414], ["N", "2i", -0.0026, 0.7542, 0.4775], ["N", "2i", 0.1125, 0.8517, 0.3259], ["N", "2i", 0.1874, 0.5664, 0.2673], ["N", "2i", 0.2259, 0.7398, 0.2015], ["H", "2i", 0.4027, 0.7683, 0.9742], ["H", "2i", 0.4324, 0.3597, 0.1799]], "relaxed_in": "r²SCAN+rVV10", "starting_structure": "a calculated one from the Materials Cloud three-dimensional crystals database, as copied in the data set Massive Atomic Diversity"}, "values": {"gap_slope_with_pressure_meV_per_GPa": -16.0, "gap_slope_with_log_volume_eV": 0.42, "least_direct_gap_slope_with_log_volume_eV": -0.59, "hydrostatic_bulk_modulus_GPa": 26.5}, "ground_state": {"method": "r²SCAN+rVV10", "program": "dft", "energy_above_hull_meV_per_atom": 181, "band_gap_eV": 4.62, "magnetic_order": "none"}, "notes_on_the_results": {"notes": ["With 2% less and more volume (steps of 0.02 in ln V), and the shape and atoms relaxed, the pressure changes by +0.55 and −0.51 GPa, which is a bulk modulus of 26.5 GPa. Each 1% of volume changes a by 0.49%, b by 0.17% and c by 0.41%, and the angles too.", "The r²SCAN+rVV10 gap changes by −10 meV when squeezed and by +7 meV when stretched, so dE/d ln V is 0.42 eV and dE/dP is −16.0 meV per GPa.", "The least direct gap changes by +12 meV when squeezed and by −12 meV when stretched, so its dE/d ln V is −0.59 eV and its dE/dP is 22.2 meV per GPa.", "A slope of under 1 eV in the volume is within the method's error, so even its sign is unsure."]}, "run_times": {"this_property": ["r²SCAN+rVV10 relaxation in a fixed cell, 11 runs (18 atoms, 240 k-points): from 11 s (1 step) to 38 s (8 steps) on 16 vCPUs, summing to 4.0 min.", "r²SCAN+rVV10 single point with band energies, 3 runs (18 atoms): from 6 s (63 k-points, bands at 102 k-points) to 9 s (56 k-points, bands at 96 k-points) on 16 vCPUs (AMD EPYC), summing to 22 s.", "Together these used 69 vCPU-minutes."]}}